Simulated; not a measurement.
{"formula": "Bi3Se4", "space_group": "R-3m", "property": "electron–phonon coupling and superconductivity", "method": {"name": "An attempt at harmonic phonons and their coupling to the electrons by linear response in r²SCAN, without spin–orbit coupling", "program": "dft", "known_error": "In our tests, several metals that have been made had an imaginary phonon in PBEsol, and of the 48 that didn't, three had one in r²SCAN."}, "notes": ["The second relaxation and the linear response have no dispersion forces."], "values": {"electron_phonon_coupling_lambda": null, "superconducting_temperature_K": null}, "structure": {"cell": {"a": 4.325, "c": 37.706}, "sites": [["Bi", "3a", 0, 0, 0], ["Bi", "6c", 0, 0, 0.4281], ["Se", "6c", 0, 0, 0.1313], ["Se", "6c", 0, 0, 0.2905]], "relaxed_in": "r²SCAN+rVV10", "starting_structure": "a calculated one from the Materials Project"}, "ground_state": {"method": "r²SCAN+rVV10", "program": "dft", "energy_above_hull_meV_per_atom": 76, "magnetic_order": "none"}, "notes_on_the_results": {"notes": ["No value is given. Its phonons are real at the calculated wavevectors but come out imaginary between them, as they do in a crystal that is nearly unstable, or on a mesh that is too coarse. One such is 2.2i meV, at q = (0, 0, 1.5) in the reciprocal axes of the cell that is given, which may be a real instability or the interpolation's fault. There were 2 runs, in which the phonons' mesh, the k-points and the Fermi surface's mesh stood for supercells of the following widths. At 16, 33 and 98 Å, some phonons came out imaginary between the calculated wavevectors. At 22, 44 and 131 Å, the same happened. No larger mesh was tried, by our limits on a calculation's memory and time. For the linear response, the crystal was first relaxed again in r²SCAN, where its volume is 3.8% larger, its cell's proportions change by 3% and its atoms move by up to 0.12 Å. Spin–orbit coupling is left out, which may matter with Bi."]}, "run_times": {"this_property": ["r²SCAN single point (7 atoms, 64 k-points): 6 s on 4 vCPUs (AMD EPYC).", "r²SCAN relaxation (7 atoms, 196 k-points, 7 steps): 29 s on 4 vCPUs (AMD EPYC).", "r²SCAN relaxation (7 atoms, 432 k-points, 5 steps): 11 s on 16 vCPUs (AMD EPYC).", "r²SCAN DFPT electron–phonon coupling with its ground state, Boltzmann resistivity and Eliashberg equations, stopped early after an imaginary phonon, 2 runs (7 atoms): 73 min (128 k-points, 16-point q-mesh) and 11 h (392 k-points, 49-point q-mesh) on 60 vCPUs (Intel Xeon).", "Together these used 762 vCPU-hours."]}}